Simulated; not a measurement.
{"material": "amorphous Sb₆₀Te₄₀", "family": "selector and phase-change alloys", "design": {"base": "Sb", "second": "Te", "second_percent": 40, "third": null, "third_percent": 0, "fourth": null, "fourth_percent": 0}, "nominal_atomic_percent": {"Sb": 60.0, "Te": 40.0}, "method": "One cell of this glass, which learned potentials quenched from the melt and DFT then relaxed. One cell's values scatter about the glass's. The melts were cooled under a load, which was chosen to bring six trial glasses near their measured densities. So fast a quench leaves more disorder than a real glass has, and the composition may really crystallise or unmix. VASP then calculated the cells in r²SCAN+rVV10 at one k-point, without spin. A learned potential proposes how the ions follow a strain or a field, and directions in which it slides are pinned. That can leave one cell's modulus a fifth too high. The moduli are Voigt's averages, an upper bound. Neighbours are counted within 0.4 Å of the sum of their covalent radii but not across four-membered rings, and their means are over the atoms. The mean bond length averages each kind of bond's median. The formation energy is from the elements' crystals and molecules, with no correction. The electrons' responses are plain r²SCAN's. The spectrum is of independent electrons on a finer mesh, with the empty bands raised by HSE06's shift. Tauc's line is fitted where α is 100,000 to 400,000 per cm. The index is at 1550 nm, from that spectrum alone. The index leaves out the defects' absorption, below the Tauc gap or under 0.25 eV in r²SCAN. A nearly gapless cell's index can be a fifth from the others'.", "check_against_measurements": {"summary": "Against measurements on chalcogenide films and glasses, this method's mean error, and its root-mean-square error in a change, were: density 3% low and 4% (32 cases, and 1 with no value); Young's modulus 14% low and 20% (32 cases); index 7% high and 11% (18 cases); dielectric constant κ 4% high and 24% (8 cases, and 2 with no value); Tauc gap 22% low and 29% (27 cases). Over amorphous materials of all sorts, they were 1% high and 2% for 50 bond lengths, and 1% high and 13% for 53 coordination numbers. Between like materials the Tauc gap did no better than predicting no change. There were too few cases to judge dielectric constant κ. No formation energy or thermal conductivity was compared.", "properties": {"density": {"bar": "met", "least_change_taken_as_resolved": "10%"}, "Young's modulus": {"bar": "missed, with an error in a change of 20%, against a bar of 13% and 44% for predicting no change", "least_change_taken_as_resolved": "22%"}, "refractive index": {"bar": "missed, with an error in a change of 11%, against a bar of 3.5% and 22% for predicting no change", "least_change_taken_as_resolved": "13%"}, "mean bond length": {"bar": "missed, with an error in a change of 2.7% among films, against a bar of 2% and 22% for predicting no change", "least_change_taken_as_resolved": "4%"}, "mean coordination number": {"bar": "missed, with an error in a change of 13% (15% among films), against a bar of 10% and 69% for predicting no change", "least_change_taken_as_resolved": "17%"}}, "failed": {"Tauc gap, between like materials": "an error in a change of 29%, against a bar of 9% and 24% for predicting no change"}}, "atoms_in_the_cell": {"Sb": 60, "Te": 40}, "density_g_per_cm3": 6.102, "youngs_modulus_gpa": 27.45, "mean_coordination": 2.82, "mean_bond_length_angstrom": 2.92, "formation_energy_ev_per_atom": 0.049, "bulk_modulus_gpa": 19.717, "shear_modulus_gpa": 10.824, "failures": [], "structure_from_the_learned_potential": {"cubic_cell_side_angstrom": 14.834, "positions_angstrom": {"Sb": [[11.387, 12.942, 4.17], [4.054, 1.634, 1.758], [1.363, 0.807, 11.324], [6.751, 12.79, 7.696], [2.324, 2.331, 13.573], [11.708, 8.89, 9.265], [8.953, 5.575, 2.17], [2.883, 12.522, 10.405], [10.369, 8.249, 11.788], [0.01, 7.895, 3.217], [10.448, 13.809, 0.092], [2.149, 6.493, 9.261], [13.6, 12.848, 10.075], [6.464, 14.054, 1.206], [9.316, 12.247, 2.233], [7.48, 12.493, 4.916], [9.755, 11.035, 11.223], [9.789, 1.369, 7.497], [1.08, 13.835, 8.601], [9.321, 8.73, 4.235], [0.149, 1.783, 2.529], [12.29, 0.667, 9.595], [2.251, 5.39, 6.581], [10.484, 9.653, 1.675], [11.759, 6.128, 5.608], [4.977, 1.136, 12.744], [5.416, 0.501, 7.431], [5.027, 5.533, 3.818], [5.305, 11.289, 1.45], [1.786, 10.775, 12.853], [11.731, 2.281, 4.076], [5.71, 10.976, 12.394], [4.254, 13.334, 14.301], [0.336, 14.036, 4.577], [4.951, 5.276, 0.172], [13.003, 8.451, 13.138], [14.454, 3.232, 7.003], [5.172, 6.386, 9.224], [0.707, 11.822, 6.538], [2.285, 9.631, 3.781], [1.657, 9.127, 8.123], [8.283, 6.643, 10.232], [4.092, 10.421, 8.856], [2.445, 3.082, 3.73], [6.633, 3.824, 2.032], [4.804, 3.704, 11.095], [6.051, 7.333, 1.863], [4.808, 14.46, 3.654], [10.479, 4.075, 13.182], [1.905, 14.789, 0.754], [8.791, 1.276, 1.273], [14.008, 11.832, 0.851], [8.684, 0.427, 11.308], [0.274, 5.702, 14.714], [3.287, 7.981, 5.93], [9.231, 6.488, 14.225], [13.719, 6.644, 9.293], [5.94, 8.241, 7.055], [12.106, 4.62, 8.02], [4.907, 4.304, 7.256]], "Te": [[13.089, 0.764, 6.466], [13.681, 4.378, 4.261], [7.154, 9.905, 14.628], [13.298, 5.763, 11.928], [0.549, 9.069, 0.054], [14.274, 2.624, 10.182], [7.122, 6.014, 5.701], [14.27, 2.961, 0.011], [3.774, 8.846, 12.188], [7.319, 10.004, 10.2], [6.649, 9.715, 4.006], [8.062, 2.51, 13.665], [3.562, 8.837, 1.352], [6.295, 1.643, 4.929], [3.189, 2.718, 9.01], [9.316, 0.083, 4.804], [12.746, 14.403, 1.77], [14.584, 13.911, 12.796], [5.153, 14.222, 10.453], [2.01, 5.694, 2.18], [0.007, 9.972, 10.792], [9.605, 7.609, 7.812], [12.882, 11.739, 7.349], [9.8, 11.053, 5.885], [8.176, 12.984, 13.0], [12.375, 6.788, 0.628], [14.19, 7.827, 6.005], [12.912, 10.324, 3.096], [11.962, 11.334, 13.765], [2.042, 12.61, 2.61], [2.358, 0.806, 5.651], [9.698, 3.785, 5.351], [7.253, 2.293, 8.617], [6.68, 6.169, 12.938], [9.601, 4.143, 10.483], [10.867, 3.47, 1.495], [11.332, 0.737, 12.26], [2.425, 4.874, 12.251], [4.138, 11.872, 6.414], [9.528, 13.601, 8.867]]}}, "structure_relaxed_by_dft": {"cubic_cell_side_angstrom": 15.003, "positions_angstrom": {"Sb": [[11.479, 13.126, 4.262], [4.185, 1.546, 1.575], [1.35, 0.885, 11.329], [6.771, 12.875, 7.692], [2.384, 2.268, 13.655], [11.904, 8.825, 9.364], [9.069, 5.736, 2.179], [2.745, 12.649, 10.496], [10.524, 8.461, 11.939], [0.003, 8.126, 3.248], [10.673, 14.083, 0.097], [2.287, 6.671, 9.559], [13.673, 13.086, 10.122], [6.545, 14.391, 1.116], [9.412, 12.519, 2.223], [7.561, 12.606, 4.909], [9.784, 11.202, 11.189], [9.901, 1.353, 7.475], [1.007, 13.972, 8.61], [9.482, 8.91, 4.342], [0.384, 1.761, 2.479], [12.34, 0.73, 9.681], [2.227, 5.406, 6.944], [10.47, 9.889, 1.687], [12.011, 6.224, 5.654], [5.012, 1.105, 12.706], [5.524, 0.507, 7.435], [5.19, 5.531, 3.898], [5.449, 11.395, 1.512], [1.783, 10.91, 12.995], [11.881, 2.331, 4.176], [5.825, 11.128, 12.519], [4.425, 13.266, 14.471], [0.341, 14.088, 4.553], [5.004, 5.424, 0.205], [13.192, 8.611, 13.344], [14.612, 3.234, 7.165], [5.286, 6.465, 9.316], [0.638, 11.886, 6.588], [2.32, 9.836, 3.988], [1.635, 9.244, 8.28], [8.422, 6.807, 10.401], [4.052, 10.555, 9.024], [2.672, 3.084, 3.642], [6.796, 3.938, 1.987], [4.864, 3.651, 11.118], [6.095, 7.434, 1.961], [4.893, 14.603, 3.614], [10.513, 4.088, 13.343], [1.997, 14.877, 0.633], [8.985, 1.351, 1.297], [14.101, 11.926, 0.818], [8.759, 0.354, 11.455], [0.277, 5.799, 15.002], [3.217, 8.02, 6.113], [9.334, 6.565, 14.372], [13.869, 6.625, 9.593], [5.935, 8.351, 7.107], [12.265, 4.713, 8.107], [4.944, 4.362, 7.324]], "Te": [[13.208, 0.798, 6.552], [13.914, 4.353, 4.395], [7.206, 9.942, 14.782], [13.361, 5.817, 12.253], [0.599, 9.204, 0.07], [14.354, 2.681, 10.359], [7.228, 6.119, 5.798], [14.584, 3.008, 0.025], [3.814, 9.028, 12.32], [7.372, 10.021, 10.29], [6.782, 9.77, 4.215], [8.101, 2.513, 13.867], [3.647, 8.991, 1.553], [6.282, 1.697, 4.892], [3.268, 2.633, 9.015], [9.384, 0.1, 4.826], [12.893, 14.564, 1.842], [14.716, 14.111, 12.735], [5.117, 14.223, 10.531], [1.905, 5.822, 2.406], [14.959, 9.983, 11.019], [9.804, 7.507, 7.894], [12.991, 11.814, 7.334], [9.89, 11.261, 5.972], [8.373, 13.003, 13.131], [12.605, 6.848, 0.748], [14.28, 8.027, 5.988], [12.924, 10.466, 3.088], [12.038, 11.448, 13.959], [1.992, 12.678, 2.625], [2.347, 0.788, 5.552], [9.845, 3.829, 5.489], [7.36, 2.298, 8.669], [6.77, 6.213, 13.139], [9.714, 4.267, 10.626], [10.945, 3.56, 1.555], [11.391, 0.899, 12.381], [2.436, 4.815, 12.224], [4.21, 12.024, 6.578], [9.687, 13.816, 9.04]]}}, "run_times": ["melt and quench on a learned NEP in LAMMPS, and an anneal on PET-MAD-S 1.6, 6 runs (100 atoms): 1,214 to 1,377 s each on 4 vCPUs (AMD EPYC).", "r²SCAN+rVV10 relaxation in VASP, 6 runs (100 atoms): 715 to 1,562 s each on 16 vCPUs (AMD EPYC, Intel Xeon).", "r²SCAN response to a field in VASP, with no result, 3 runs: 63 to 84 s each on 16 vCPUs (AMD EPYC, Intel Xeon).", "r²SCAN+rVV10 elastic constants in VASP, 6 runs (100 atoms): 934 to 1,806 s each on 16 vCPUs (AMD EPYC, Intel Xeon).", "HSE06 levels in VASP, 4 runs (100 atoms): 177 to 224 s each on 16 vCPUs (AMD EPYC, Intel Xeon).", "r²SCAN optical spectrum in VASP, 4 runs (100 atoms): 425 to 748 s each on 16 vCPUs (AMD EPYC, Intel Xeon).", "r²SCAN response to a field in VASP (100 atoms): 3,913 s on 16 vCPUs (Intel Xeon)."]}